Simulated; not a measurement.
{"formula": "MgNi4Cu", "space_group": "F-43m", "property": "magnetic ground state among collinear orders", "method": {"name": "r²SCAN", "program": "dft", "known_error": "On metals of V to Ni other than oxides and halides in our tests, it told rightly whether a magnet has a net moment or is an antiferromagnet in 82 of 96, made strong magnets' net moments 14% too large on average, and gave moments to 13 of 22 that have no magnetic order. Its competing phases and elements may have used any of our builds. Put on one zero, their energies agreed within 0.13 meV per atom in nine of ten, but about one magnetic run in fifty ended in another state."}, "notes": ["The moments are spins alone, and a site's is that within a sphere whose radius is about 0.4 of its atom's shortest bond.", "Moments that are too large can reverse the polarisation's sign, as they do in iron.", "In our tests r²SCAN made most magnetic metals' net moments too large, a few by over half. A weak moment can be several times too large, and even a large one may not be real."], "caution": "Some of these results are doubtful; see the notes after them.", "values": {"magnetic_order": "ferromagnetic", "kind_of_order_is_decided_in_this_method": false, "net_moment_μB_per_formula_unit": 1.58, "magnetisation_T": 0.26, "site_moments_μB": {"Ni": 0.44}, "spin_polarisation_at_fermi_level_percent": -24, "list_of_orders": [{"order": "parallel spins", "energy_meV_per_magnetic_atom": 0}, {"order": "no moments", "energy_meV_per_magnetic_atom": 8.3}]}, "structure": {"cell": {"a": 6.607}, "sites": [["Mg", "4a", 0, 0, 0], ["Ni", "16e", 0.6247, 0.6247, 0.6247], ["Cu", "4c", 0.25, 0.25, 0.25]], "relaxed_in": "r²SCAN", "starting_structure": "a calculated one from the Alexandria database"}, "ground_state": {"method": "r²SCAN", "program": "dft", "energy_above_hull_meV_per_atom": 87}, "notes_on_the_results": {"notes": ["By their coarse meshes of k-points, the list's energies can be several meV off.", "The polarisation is averaged over about 0.1 eV, and is negative since it favours the minority spin.", "The magnetic order is undecided, since the lowest states are too close to rank with confidence. One of them has no moments, and the values are for another. DFT often gives a metal weak moments that the real one lacks, so this one's may not be real.", "This is the lowest state found from nine collinear starts. The list's distances and energies, per Ni, are from rougher runs with fewer k-points, on the structure relaxed from parallel spins. With the full k-points, and relaxed only where that promised a gain, the best other state lies 2.0 meV per Ni higher."]}}